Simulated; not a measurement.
{"formula": "Ag3Bi2SnTe6", "space_group": "C2/m", "property": "Bader charges", "method": {"name": "r²SCAN+rVV10, with Bader's analysis of the density", "program": "our DFT code", "known_error": "In our tests on over 100 crystals, our DFT code's and VASP's mean charges of an element differed by 0.01 e in the median, and by about 0.3 e at most, in perchlorates, where our DFT code's match a calculation with all the electrons."}, "notes": ["A Bader charge is not an oxidation state: in a salt it's usually smaller, and in an alloy it also counts how the atoms share the space.", "Our own script averages the atoms' charges, and gives any maximum of the density on a bond between two like atoms of a non-metal or metalloid to those atoms.", "Electrons between the atoms, as in an electride, count as an atom's unless the density has a maximum there.", "The values leave out spin–orbit coupling."], "values": {"mean_charges_e": {"Ag": 0.22, "Bi": 0.74, "Sn": 0.73, "Te": -0.48}, "mean_basin_volumes_Å3": {"Ag": 20.6, "Bi": 26.6, "Sn": 24.2, "Te": 33.6}}, "structure": {"cell": {"a": 18.736, "b": 4.341, "c": 8.581, "beta": 102.31}, "sites": [["Ag", "2a", 0, 0, 0], ["Ag", "4i", 0.3323, 0, 0.6647], ["Bi", "4i", 0.3344, 0, 0.1675], ["Sn", "2c", 0, 0, 0.5], ["Te", "4i", 0.1627, 0, 0.0955], ["Te", "4i", 0.1695, 0, 0.5732], ["Te", "4i", 0.4948, 0, 0.7564]], "relaxed_in": "r²SCAN+rVV10", "starting_structure": "a calculated one from the Alexandria database"}, "ground_state": {"method": "r²SCAN+rVV10", "program": "our DFT code", "energy_above_hull_meV_per_atom": 14, "magnetic_order": "none"}, "run_times": {"this_property": ["Our DFT code, r²SCAN+rVV10 single point with Bader charges (12 atoms, 288 k-points): 18 s on 16 vCPUs (AMD EPYC)."]}}